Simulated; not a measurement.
{"formula": "Sr6Nb2O11", "space_group": "P1", "property": "Bader charges", "method": {"name": "r²SCAN, with Bader's analysis of the density", "program": "our DFT code", "known_error": "In our tests on over 100 crystals, our DFT code's and VASP's mean charges of an element differed by 0.01 e in the median, and by about 0.3 e at most, in perchlorates, where our DFT code's match a calculation with all the electrons."}, "notes": ["Sites are numbered by element in the order of the structure's list, and are given only where an element's atoms differ by 0.05 e or more.", "A Bader charge is not an oxidation state: in a salt it's usually smaller, and in an alloy it also counts how the atoms share the space.", "Our own script averages the atoms' charges, and gives any maximum of the density on a bond between two like atoms of a non-metal or metalloid to those atoms.", "The remaining notes are on the crystal's structure and ground state.", "In a wide-gap oxide of Ti, V, Nb, Ta, Mo or W, the gap in r²SCAN is typically 0 to 15% below the measured edge of absorption, by our tests."], "caution": "The crystal's structure or ground state is in some doubt; see the notes after the results.", "structure": {"cell": {"a": 5.973, "b": 5.945, "c": 19.327, "alpha": 97.98, "beta": 91.18, "gamma": 119.96}, "sites": [["Sr", "1a", 0, 0, 0], ["Sr", "1a", 0.0402, 0.9169, 0.8109], ["Sr", "1a", 0.0901, 0.1156, 0.1833], ["Sr", "1a", 0.2728, 0.4516, 0.599], ["Sr", "1a", 0.3151, 0.6245, 0.9699], ["Sr", "1a", 0.3553, 0.5862, 0.7816], ["Sr", "1a", 0.4587, 0.8468, 0.311], ["Sr", "1a", 0.6009, 1.0775, 0.4998], ["Sr", "1a", 0.6357, 0.1645, 0.6831], ["Sr", "1a", 0.7227, 0.3863, 0.0987], ["Sr", "1a", 0.8093, 0.5013, 0.2816], ["Sr", "1a", 0.9071, 0.7331, 0.4705], ["Nb", "1a", 0.2636, 0.2915, 0.3907], ["Nb", "1a", 0.4068, 0.7485, 0.1404], ["Nb", "1a", 0.6747, 0.3492, 0.8907], ["Nb", "1a", 0.9593, 0.8155, 0.6406], ["O", "1a", 0.0843, 0.2491, 0.4709], ["O", "1a", 0.1079, 0.9038, 0.3648], ["O", "1a", 0.123, 0.3369, 0.3099], ["O", "1a", 0.2085, 0.1609, 0.7025], ["O", "1a", 0.2441, 0.8657, 0.5776], ["O", "1a", 0.0618, 0.6179, 0.698], ["O", "1a", 0.1587, 0.3927, 0.0873], ["O", "1a", 0.1308, 0.7206, 0.2017], ["O", "1a", 0.2947, 0.9233, 0.0756], ["O", "1a", 0.3184, 0.2197, 0.9191], ["O", "1a", 0.4964, 0.6784, 0.4183], ["O", "1a", 0.5422, 1.0891, 0.81], ["O", "1a", 0.5953, 0.2913, 0.3895], ["O", "1a", 0.6749, 0.772, 0.0761], ["O", "1a", 0.5281, 0.5804, 0.2044], ["O", "1a", 0.6754, 0.6815, 0.8899], ["O", "1a", 0.6558, 0.0994, 0.1977], ["O", "1a", 0.7071, 0.4818, 0.5757], ["O", "1a", 0.8453, 1.0058, 0.586], ["O", "1a", 0.685, 0.7641, 0.7037], ["O", "1a", 0.8034, 0.2884, 0.9711], ["O", "1a", 1.033, 0.5518, 0.863]], "relaxed_in": "r²SCAN", "starting_structure": "a calculated one from the Materials Project"}, "values": {"mean_charges_e": {"Sr": 1.6, "Nb": 2.77, "O": -1.38}, "charges_of_unlike_sites_e": {"Nb1": 2.72, "Nb2": 2.83, "Nb3": 2.72, "Nb4": 2.83, "O1": -1.3, "O2": -1.39, "O3": -1.3, "O4": -1.4, "O5": -1.41, "O6": -1.4, "O7": -1.38, "O8": -1.39, "O9": -1.41, "O10": -1.39, "O11": -1.39, "O12": -1.3, "O13": -1.38, "O14": -1.4, "O15": -1.4, "O16": -1.38, "O17": -1.4, "O18": -1.4, "O19": -1.38, "O20": -1.39, "O21": -1.3, "O22": -1.39}, "mean_basin_volumes_Å3": {"Sr": 16.9, "Nb": 9.6, "O": 15.6}}, "ground_state": {"method": "r²SCAN", "program": "our DFT code", "energy_above_hull_meV_per_atom": 0, "magnetic_order": "none"}, "notes_on_the_results": {"notes": ["The remaining notes are on the crystal's structure and ground state.", "The crystal's relaxation moved far from the starting structure."]}, "run_times": {"this_property": ["Our DFT code, r²SCAN single point with Bader charges (38 atoms, 84 k-points): 86 s on 16 vCPUs (AMD EPYC)."]}}